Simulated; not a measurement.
{"formula": "Ba3VO5", "space_group": "I4/mcm", "property": "effective masses", "method": {"name": "r²SCAN+U without spin–orbit coupling or phonons, as the bare bands' conductivity masses, averaged over each edge's carriers at 300 K", "program": "The DFT code and BoltzTraP2 26.3.1"}, "notes": ["A carrier's mass is the harmonic mean over directions.", "The distance to the next band is the least at one k-point, among the states within 0.1 eV of the edge.", "The moments are held in their order, which a real crystal may have lost at 300 K. Another order, even of nearly the same energy, can halve or double a heavy mass.", "Values are capped at 50 mₑ. A heavier mass is only rough, and the interpolation's noise can make it far too light.", "These masses can depend strongly on the U, and with the same U two codes differed by a quarter in one of our tests. Real carriers in such a crystal may hop as small polarons, which are left out.", "Coordinates of k are in the reciprocal axes of the conventional cell.", "The remaining notes are on the crystal's structure and ground state.", "r²SCAN+U can choose the wrong magnetic order, or give one to a crystal that really has none.", "A U can give moments to a compound with one d electron that really has none, as it does the metal SrVO₃, and VO₂, whose ions really pair."], "caution": "Some of these results are doubtful; see the notes after them.", "structure": {"cell": {"a": 7.27, "c": 11.89}, "sites": [["Ba", "4a", 0, 0, 0.25], ["Ba", "8h", 0.1796, 0.6796, 0], ["V", "4b", 0, 0.5, 0.25], ["O", "4c", 0, 0, 0], ["O", "16l", 0.1358, 0.6358, 0.344]], "relaxed_in": "r²SCAN+U (U = 1 eV on V)", "starting_structure": "a calculated one from the Materials Project"}, "values": {"electron_mass_mₑ": 6.2, "electron_masses_by_direction_mₑ": {"in the ab plane": 5.4, "along c": 8.5}, "electron_density_of_states_mass_mₑ": 7.3, "effective_density_of_conduction_states_at_300_K_per_cm3": 4.9e+20, "conduction_bottom_at": "Γ", "distance_to_the_next_conduction_band_of_its_spin_eV": 0.37, "hole_mass_mₑ": 47, "hole_masses_by_direction_mₑ": {"in the ab plane": "over 50", "along c": 29}, "hole_density_of_states_mass_mₑ": 18, "effective_density_of_valence_states_at_300_K_per_cm3": 1.9e+21, "valence_top_at": "zone-boundary point k = (0, 0, 1)", "distance_to_the_next_valence_band_of_its_spin_eV": 1.43}, "ground_state": {"method": "r²SCAN+U", "program": "dft", "energy_above_hull_meV_per_atom": 0, "magnetic_order": "antiferromagnetic", "kind_of_order_is_decided_in_this_method": false}, "notes_on_the_results": {"notes": ["Holes, whose edge lies at the zone-boundary point k = (0, 0, 1): 70 mₑ in the ab plane and 28.6 along c, with a harmonic mean of 47.2. Their density-of-states mass, with all bands and valleys, is 17.9 mₑ. At the edge's own wavevector, the next band of its spin lies 1.53 eV lower. Among the states within 0.1 eV of the edge, that vertical distance falls to about 1.43 eV.", "HSE06 puts the conduction bottom at zone-boundary point k = (0.5, 0.5, 0), so the electrons' masses may differ from these.", "HSE06 puts the valence top at zone-boundary point k = (0.5, 0.5, 0), so the holes' masses may differ from these.", "The gap of these bands, 1.04 eV, is well under HSE06's, 2.54, but HSE06 can overstate the gaps of such compounds, so either may be the nearer.", "The remaining notes are on the crystal's structure and ground state.", "The magnetic order is undecided, since the lowest states are too close to rank with confidence.", "The gap depends on the order: in r²SCAN+U and on the same k-points, another state, with a net moment of 1.0 μB per formula unit, has a gap that is 0.17 eV narrower."], "on_the_method": {"known_error": "We have no test on magnets or on bands as narrow as its electrons' and holes', whose masses depend strongly on the functional and the U, and whose real carriers often hop as small polarons."}}, "run_times": {"this_property": ["r²SCAN+U single point with band energies, 5 runs (18 atoms, 5×5×5 k-mesh, spin-polarised): from 15 s (bands at 1 k-point) to 2.6 min (bands at 320 k-points) on 16 vCPUs, summing to 5.8 min.", "BoltzTraP2, band interpolation and Boltzmann transport (18 atoms, 6 bands, 139 irreducible k-points): 4 s on 4 vCPUs (AMD EPYC).", "Together these used 94 vCPU-minutes."]}}